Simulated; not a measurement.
{"formula": "CsRu(SO4)2", "space_group": "C2/m", "property": "effective masses", "method": {"name": "r²SCAN without spin–orbit coupling or phonons, as the bare bands' conductivity masses, averaged over each edge's carriers at 300 K", "program": "The DFT code and BoltzTraP2 26.3.1"}, "notes": ["A carrier's mass is the harmonic mean over directions.", "The distance to the next band is the least at one k-point, among the states within 0.1 eV of the edge.", "The masses are averaged over magnetic domains.", "The moments are held in their order, which a real crystal may have lost at 300 K. Another order, even of nearly the same energy, can halve or double a heavy mass.", "Values are capped at 50 mₑ. A heavier mass is only rough, and the interpolation's noise can make it far too light.", "The remaining notes are on the crystal's structure and ground state.", "r²SCAN can choose the wrong magnetic order, or give one to a crystal that really has none."], "caution": "Some of these results are doubtful; see the notes after them.", "structure": {"cell": {"a": 8.177, "b": 5.218, "c": 8.652, "beta": 96.27}, "sites": [["Cs", "2a", 0, 0, 0], ["Ru", "2c", 0, 0, 0.5], ["S", "4i", 0.38, 0, 0.6783], ["O", "4i", 0.2536, 0, 0.5442], ["O", "4i", 0.3205, 0, 0.8299], ["O", "8j", 0.0098, 0.2696, 0.3318]], "relaxed_in": "r²SCAN", "starting_structure": "a calculated one from the Open Quantum Materials Database"}, "values": {"electron_mass_mₑ": "over 50", "electron_masses_by_direction_mₑ": {"at 20° from [10−1]": 42, "at 21° from the normal to the bc plane": "over 50", "along b": "over 50"}, "electron_density_of_states_mass_mₑ": 17, "effective_density_of_conduction_states_at_300_K_per_cm3": 1.8e+21, "distance_to_the_next_conduction_band_of_its_spin_eV": 1.18, "hole_mass_mₑ": 7.6, "hole_masses_by_direction_mₑ": {"along a": 4.4, "along b": 6.0, "normal to the ab plane": "over 50"}, "hole_density_of_states_mass_mₑ": 7.6, "effective_density_of_valence_states_at_300_K_per_cm3": 5.2e+20, "distance_to_the_next_valence_band_of_its_spin_eV": 0.31}, "ground_state": {"method": "r²SCAN", "program": "dft", "energy_above_hull_meV_per_atom": 0, "magnetic_order": "antiferromagnetic"}, "notes_on_the_results": {"notes": ["Electrons: 41.9 mₑ at 20° from [10−1], 56 at 21° from the normal to the bc plane and 85 along b, with a harmonic mean of 56. Their density-of-states mass, with all bands and valleys, is 17.5 mₑ. At the edge's own wavevector, the next band of its spin lies 1.25 eV higher. Among the states within 0.1 eV of the edge, that vertical distance falls to about 1.18 eV.", "Holes: 4.37 mₑ along a, 5.98 along b and 2300 normal to the ab plane, with a harmonic mean of 7.57. Their density-of-states mass, with all bands and valleys, is 7.56 mₑ. At the edge's own wavevector, the next band of its spin lies 0.42 eV lower. Among the states within 0.1 eV of the edge, that vertical distance falls to about 0.31 eV.", "The gap of these bands, 0.76 eV, is well under HSE06's, 2.40, so their edges may be other states than the real ones, or have other shapes.", "The magnetic cell is twice as large as the crystal's primitive cell. That folds the bands, so the next band can be the same one, brought from another wavevector.", "The remaining notes are on the crystal's structure and ground state.", "Without a U, the gap in r²SCAN of a compound with moments on an open d shell can be several times too narrow.", "The ground state leaves out spin–orbit coupling, which is strong on Ru, and can change or remove the moments, and with them the order and any gap."], "on_the_method": {"known_error": "We have no test on magnets or on bands as narrow as its electrons' and holes', whose masses depend strongly on the functional, and whose real carriers often hop as small polarons."}}, "run_times": {"this_property": ["r²SCAN single point with band energies, 5 runs (24 atoms, 128 k-points, spin-polarised): from 25 s (bands at 1 k-point) to 78 s (bands at 320 k-points) on 16 vCPUs (AMD EPYC), summing to 4.5 min.", "BoltzTraP2, band interpolation and Boltzmann transport (24 atoms, 8 bands, 274 irreducible k-points): 3 s on 4 vCPUs (Intel Xeon).", "Together these used 73 vCPU-minutes."]}}